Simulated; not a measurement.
{"formula": "Ca6Pd2Ag", "space_group": "Immm", "property": "electric field gradients and quadrupole couplings", "method": {"name": "r²SCAN", "program": "our DFT code", "known_error": "In our tests on 74 crystals, 83 quadrupole couplings of various elements lay typically 10% from the measured ones, and within 25% four times in five, though small ones can be far off."}, "notes": ["The gradients are for atoms at rest. Vzz is the tensor's principal value of largest size. A coupling is the size of eQVzz/h, for the isotope's tabulated quadrupole moment Q (Stone, IAEA, INDC(NDS)-0833, 2021). A site's number counts its element's sites in the structure's order."], "caution": "Some of these results are doubtful; see the notes after them.", "structure": {"cell": {"a": 9.667, "b": 9.993, "c": 10.867}, "sites": [["Ca", "8l", 0, 0.3076, 0.2435], ["Ca", "8m", 0.1799, 0, 0.1592], ["Ca", "8n", 0.2862, 0.3249, 0], ["Pd", "4g", 0, 0.1939, 0], ["Pd", "4i", 0, 0, 0.372], ["Ag", "2b", 0, 0.5, 0.5], ["Ag", "2d", 0.5, 0, 0.5]], "relaxed_in": "r²SCAN", "starting_structure": "a calculated one from the Alexandria database"}, "values": {"sites": {"Ca1": {"Vzz_1e21_V_per_m2": 1.45, "asymmetry": 0.82, "Vzz_axis": "along a", "isotope": "43Ca", "quadrupole_coupling_size_MHz": 1.43, "highest_NQR_line_MHz": 0.285}, "Ca2": {"Vzz_1e21_V_per_m2": -0.49, "asymmetry": 0.91, "Vzz_axis": "towards a neighbouring Pd", "isotope": "43Ca", "quadrupole_coupling_size_MHz": 0.488, "highest_NQR_line_MHz": 0.095}, "Ca3": {"Vzz_1e21_V_per_m2": -2.95, "asymmetry": 0.28, "Vzz_axis": "towards a neighbouring Pd", "isotope": "43Ca", "quadrupole_coupling_size_MHz": 2.91, "highest_NQR_line_MHz": 0.619}, "Pd1": {"Vzz_1e21_V_per_m2": -6.96, "asymmetry": 0.93, "isotope": "105Pd", "quadrupole_coupling_size_MHz": 111, "highest_NQR_line_MHz": 29.7}, "Pd2": {"Vzz_1e21_V_per_m2": 3.93, "asymmetry": 0.78, "isotope": "105Pd", "quadrupole_coupling_size_MHz": 62.7, "highest_NQR_line_MHz": 17.2}, "Ag1": {"Vzz_1e21_V_per_m2": -1.77, "asymmetry": 0.83}, "Ag2": {"Vzz_1e21_V_per_m2": -7.17, "asymmetry": 0.09}}}, "ground_state": {"method": "r²SCAN", "program": "our DFT code", "energy_above_hull_meV_per_atom": 34, "magnetic_order": "none"}, "notes_on_the_results": {"notes": ["At Ca2, a coarser mesh of k-points changes the gradient by 7%.", "The gradient at Pd1 and Pd2 is what is left of large parts that cancel. In our repeats of gradients over 0.3 × 10²¹ V/m² that passed our other checks, our DFT code's and VASP's sizes differed by over a quarter at 3 of 36 sites of Pd and 12 of 55 of Pt.", "At Pd1, Pd2, Ag1 and Ag2, a coarser mesh of k-points may change the gradient by up to a quarter, or by 0.04 × 10²¹ V/m² where it is small.", "Where the asymmetry is near 1, Vzz's sign and axis say little."]}, "run_times": {"this_property": ["Our DFT code, r²SCAN single point with electric field gradients, 2 runs (18 atoms): 9 s (192 k-points) and 24 s (384 k-points) on 16 vCPUs (AMD EPYC)."]}}